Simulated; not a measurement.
{"formula": "YNb2Ru2", "space_group": "I4/mmm", "property": "orbital make-up of the electronic states", "method": {"name": "r²SCAN, with Löwdin's projections of the states", "program": "our DFT code", "known_error": "In our tests on 61 crystals, our DFT code and VASP agreed within 0.05 eV on a centre and 1 point on a share nine times in ten, but another choice of orbitals often changes a share by 10 to 60% of itself, and typically moves a centre by 0.1 eV, or by 0.3 for an early metal's d and 0.7 for a metal's p."}, "notes": ["Our DFT code projects the states on free atoms' orbitals, made orthogonal by Löwdin's method, and our own script averages over energy, so counts and shares are approximate.", "A shell's centre is the mean energy of the middle 80% of its filled states, over all its element's atoms, and its marks are the means around their 10% and 90% points. Its count includes its share of the bonds, so a formally empty shell has one too.", "Energies are from the Fermi level, and states are counted down to −12 eV, or −17 for Y 4d and Nb 4d. A shell may have gaps between its marks, so its centre is a mean and needn't be a level. Weight in a distant band can pull a mark far out, and the centre too.", "Densities of states are of both spins, and are converged to about 5%, except beside narrow peaks and in dips. Those at the Fermi level are averaged over about 0.1 eV, so beside a steep edge they take in its tail.", "The rest of the states lies in shells that aren't named, such as most elements' outer s, or in no orbital, as between the atoms. Most metals' empty p shells aren't projected on, so their neighbours' counts and shares take in part of that weight.", "The d shell of Y is wide enough to take in part of the neighbours' states, so its weight in the filled states and at the Fermi level can be too high."], "structure": {"cell": {"a": 4.373, "c": 10.474}, "sites": [["Y", "2a", 0, 0, 0], ["Nb", "4d", 0, 0.5, 0.25], ["Ru", "4e", 0, 0, 0.3792]], "relaxed_in": "r²SCAN", "starting_structure": "a calculated one from the Alexandria database"}, "values": {"filled_shells": {"Y 4d": {"electrons_per_atom": 1.8, "centre_eV": -2.01, "lower_mark_eV": -3.8, "upper_mark_eV": -0.3}, "Nb 4d": {"electrons_per_atom": 4.1, "centre_eV": -2.33, "lower_mark_eV": -4.0, "upper_mark_eV": -0.4}, "Ru 4d": {"electrons_per_atom": 7.3, "centre_eV": -2.69, "lower_mark_eV": -3.9, "upper_mark_eV": -1.2}}, "states_at_the_fermi_level_per_eV_per_atom": 0.61, "mean_states_per_eV_per_atom_in_ranges_from_the_fermi_level": {"−1.5 to 0 eV": 0.8, "−0.3 to 0 eV": 0.81, "0 to 0.3 eV": 0.53, "0 to 1.5 eV": 0.79}, "shares_at_the_fermi_level_percent": {"Nb 4d": 40, "Ru 4d": 26, "Y 4d": 18, "the rest": 16}, "states_at_the_fermi_level_per_eV_per_atom_of_its_element": {"Y 4d": 0.55, "Nb 4d": 0.61, "Ru 4d": 0.41}}, "ground_state": {"method": "r²SCAN", "program": "our DFT code", "energy_above_hull_meV_per_atom": 56, "magnetic_order": "none"}, "notes_on_the_results": {"notes": ["Within 1.5 eV of the Fermi level the density of states, per eV and atom and averaged over about 0.1 eV, is highest (1.26) at the upper end of that range. Within 1.5 eV of the Fermi level it is lowest (0.51) at +0.15 eV."]}, "run_times": {"this_property": ["Our DFT code, r²SCAN single point with density of states (5 atoms, 9×9×9 k-mesh, 16×16×16 k-mesh for the density of states): 32 s on 4 vCPUs (Intel Xeon)."]}}